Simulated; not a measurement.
{"formula": "HfZrTiPd4As4", "space_group": "Pm", "property": "plasma frequency and Fermi velocity", "method": {"name": "r²SCAN", "program": "The DFT code and BoltzTraP2 26.3.1", "known_error": "In our tests on 28 metals, its plasma frequencies missed the measured ones by 13% in the median and were mostly too high, most of all in the magnets Fe and FeSn, at 1.7 and 2.6 times the measured."}, "notes": ["BoltzTraP2 interpolated the bands from 2126 irreducible k-points. The sums over the Fermi surface are at 300 K, without spin–orbit coupling. The plasma frequency is Drude's, unscreened. All electrons are taken to have one mean free path λ, which isn't calculated. Correlations that make electrons heavier are left out."], "caution": "Some of these results are doubtful; see the notes after them.", "values": {"plasma_frequency_eV": 1.04, "rms_fermi_velocity_1e5_m_per_s": 2.42, "resistivity_times_mean_free_path_1e-16_ohm_m2": 119, "lowest_plasma_frequency_eV": 0.82, "highest_plasma_frequency_eV": 1.16, "resistivity_times_mean_free_path_along_best_axis_1e-16_ohm_m2": 92.7, "resistivity_times_mean_free_path_along_worst_axis_1e-16_ohm_m2": 206}, "structure": {"cell": {"a": 6.593, "b": 3.866, "c": 7.635, "beta": 90.94}, "sites": [["Hf", "1a", 0, 0, 0], ["Zr", "1a", 0.4982, 0, 0.1358], ["Ti", "1b", 0.5777, 0.5, 0.5112], ["Pd", "1a", 0.4122, 0, 0.7582], ["Pd", "1a", 0.8998, 0, 0.3844], ["Pd", "1b", 0.1883, 0.5, 0.2622], ["Pd", "1b", 0.6817, 0.5, 0.8817], ["As", "1a", 0.3055, 0, 0.45], ["As", "1a", 0.8101, 0, 0.6927], ["As", "1b", 0.2712, 0.5, 0.9355], ["As", "1b", 0.7854, 0.5, 0.2025]], "relaxed_in": "r²SCAN", "starting_structure": "a calculated one from the Open Quantum Materials Database"}, "ground_state": {"method": "r²SCAN", "program": "dft", "energy_above_hull_meV_per_atom": 29, "magnetic_order": "none"}, "notes_on_the_results": {"notes": ["The plasma frequency is 1.16 eV at 16° from [101], 1.10 along b and 0.82 at 8° from [10−1], with a root mean square of 1.04. On their own k-mesh, these sums have 0.12 states per eV and atom at the Fermi level.", "The resistivity times λ is 92.7 × 10⁻¹⁶ Ω m² along b, 105 at 19° from [101] and 206 at 10° from [10−1], with a harmonic mean of 119.", "In this method it has few carriers, whose number rests on a slight overlap of the bands, so these figures are only rough."]}, "run_times": {"this_property": ["r²SCAN single point with band energies, 8 runs (11 atoms, 240 k-points): from 24 s (bands at 280 k-points) to 75 s (bands at 320 k-points) on 16 vCPUs, summing to 5.9 min.", "BoltzTraP2, band interpolation and Boltzmann transport, 4 runs (11 atoms, 4 bands): from 3 s (109 irreducible k-points) to 21 s (2,126 irreducible k-points) on 4 vCPUs (AMD EPYC), summing to 31 s.", "Together these used 96 vCPU-minutes."]}}